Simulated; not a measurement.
{"formula": "C11H13NO3S", "space_group": "P-1", "property": "electric field gradients and quadrupole couplings", "method": {"name": "r²SCAN+rVV10", "program": "dft", "known_error": "In our tests on 74 crystals, 83 quadrupole couplings of various elements lay typically 10% from the measured ones, and within 25% four times in five, though small ones can be far off."}, "notes": ["The gradients are for atoms at rest. Vzz is the tensor's principal value of largest size. A coupling is the size of eQVzz/h, for the isotope's tabulated quadrupole moment Q (Stone, IAEA, INDC(NDS)-0833, 2021). A site's number counts its element's sites in the structure's order.", "Our tests had no ²H, and no ¹⁴N in a molecule. Where water or a CH₃, NH₃ or NH₄ group turns, a measured coupling is an average, and can be far smaller.", "The remaining notes are on the crystal's structure and ground state.", "In a crystal of molecules, the gap in r²SCAN+rVV10 was typically 35 to 45% narrower than by G₀W₀ in our tests."], "caution": "Some of these results are doubtful; see the notes after them.", "values": {"sites": {"C1": {"Vzz_1e21_V_per_m2": 2.57, "asymmetry": 0.24}, "C2": {"Vzz_1e21_V_per_m2": 2.9, "asymmetry": 0.14}, "C3": {"Vzz_1e21_V_per_m2": 2.08, "asymmetry": 0.98}, "C4": {"Vzz_1e21_V_per_m2": 2.97, "asymmetry": 0.12}, "C5": {"Vzz_1e21_V_per_m2": 2.96, "asymmetry": 0.1}, "C6": {"Vzz_1e21_V_per_m2": 5.19, "asymmetry": 0.11}, "C7": {"Vzz_1e21_V_per_m2": 2.53, "asymmetry": 0.58}, "C8": {"Vzz_1e21_V_per_m2": 2.97, "asymmetry": 0.15}, "C9": {"Vzz_1e21_V_per_m2": -2.48, "asymmetry": 0.86}, "C10": {"Vzz_1e21_V_per_m2": 5.07, "asymmetry": 0.12}, "C11": {"Vzz_1e21_V_per_m2": 0.67, "asymmetry": 0.36}, "H1": {"Vzz_1e21_V_per_m2": 2.9, "asymmetry": 0.08, "isotope": "2H", "quadrupole_coupling_size_MHz": 0.201, "highest_NQR_line_MHz": 0.154}, "H2": {"Vzz_1e21_V_per_m2": 2.95, "asymmetry": 0.2, "isotope": "2H", "quadrupole_coupling_size_MHz": 0.204, "highest_NQR_line_MHz": 0.163}, "H3": {"Vzz_1e21_V_per_m2": 2.67, "asymmetry": 0.08, "isotope": "2H", "quadrupole_coupling_size_MHz": 0.184, "highest_NQR_line_MHz": 0.142}, "H4": {"Vzz_1e21_V_per_m2": 2.83, "asymmetry": 0.06, "isotope": "2H", "quadrupole_coupling_size_MHz": 0.195, "highest_NQR_line_MHz": 0.149}, "H5": {"Vzz_1e21_V_per_m2": 2.64, "asymmetry": 0.07, "isotope": "2H", "quadrupole_coupling_size_MHz": 0.183, "highest_NQR_line_MHz": 0.141}, "H6": {"Vzz_1e21_V_per_m2": 2.92, "asymmetry": 0.07, "isotope": "2H", "quadrupole_coupling_size_MHz": 0.202, "highest_NQR_line_MHz": 0.155}, "H7": {"Vzz_1e21_V_per_m2": 2.85, "asymmetry": 0.06, "isotope": "2H", "quadrupole_coupling_size_MHz": 0.197, "highest_NQR_line_MHz": 0.151}, "H8": {"Vzz_1e21_V_per_m2": 2.64, "asymmetry": 0.1, "isotope": "2H", "quadrupole_coupling_size_MHz": 0.182, "highest_NQR_line_MHz": 0.142}, "H9": {"Vzz_1e21_V_per_m2": 2.79, "asymmetry": 0.06, "isotope": "2H", "quadrupole_coupling_size_MHz": 0.193, "highest_NQR_line_MHz": 0.147}, "H10": {"Vzz_1e21_V_per_m2": 2.56, "asymmetry": 0.09, "isotope": "2H", "quadrupole_coupling_size_MHz": 0.177, "highest_NQR_line_MHz": 0.137}, "H11": {"Vzz_1e21_V_per_m2": 2.8, "asymmetry": 0.03, "isotope": "2H", "quadrupole_coupling_size_MHz": 0.194, "highest_NQR_line_MHz": 0.147}, "H12": {"Vzz_1e21_V_per_m2": 2.81, "asymmetry": 0.03, "isotope": "2H", "quadrupole_coupling_size_MHz": 0.194, "highest_NQR_line_MHz": 0.147}, "H13": {"Vzz_1e21_V_per_m2": 2.74, "asymmetry": 0.03, "isotope": "2H", "quadrupole_coupling_size_MHz": 0.189, "highest_NQR_line_MHz": 0.143}, "O1": {"Vzz_1e21_V_per_m2": 15.7, "asymmetry": 0.5, "isotope": "17O", "quadrupole_coupling_size_MHz": 9.71, "highest_NQR_line_MHz": 2.79}, "O2": {"Vzz_1e21_V_per_m2": -14.1, "asymmetry": 0.25, "isotope": "17O", "quadrupole_coupling_size_MHz": 8.7, "highest_NQR_line_MHz": 2.58}, "O3": {"Vzz_1e21_V_per_m2": 16.2, "asymmetry": 0.31, "isotope": "17O", "quadrupole_coupling_size_MHz": 10.0, "highest_NQR_line_MHz": 2.95}, "N": {"Vzz_1e21_V_per_m2": -7.12, "asymmetry": 0.5, "Vzz_axis": "at 89° to the line to its nearest atom, an H", "isotope": "14N", "quadrupole_coupling_size_MHz": 3.52, "highest_NQR_line_MHz": 3.08}, "S": {"Vzz_1e21_V_per_m2": 19.3, "asymmetry": 0.88, "isotope": "33S", "quadrupole_coupling_size_MHz": 32.3, "highest_NQR_line_MHz": 18.1}}}, "structure": {"cell": {"a": 6.579, "b": 7.368, "c": 11.702, "alpha": 85.15, "beta": 80.24, "gamma": 76.38}, "sites": [["C", "2i", 0.008, 0.4724, 0.3312], ["C", "2i", 0.0946, 0.5866, 0.8474], ["C", "2i", 0.091, 0.0441, 0.7661], ["C", "2i", 0.1023, 0.2946, 0.123], ["C", "2i", 0.1416, 0.4966, 0.743], ["C", "2i", 0.188, 0.794, 0.0995], ["C", "2i", 0.2039, 0.3491, 0.3033], ["C", "2i", 0.2511, 0.2607, 0.1984], ["C", "2i", 0.303, 0.8708, 0.596], ["C", "2i", 0.3542, 0.3137, 0.3898], ["C", "2i", 0.4218, 0.7152, 0.0941], ["H", "2i", 0.0271, 0.4547, 0.5886], ["H", "2i", 0.0029, 0.0275, 0.6081], ["H", "2i", 0.103, 0.6871, 0.0898], ["H", "2i", 0.1406, 0.2263, 0.0409], ["H", "2i", 0.1531, 0.9071, 0.0343], ["H", "2i", 0.2106, 0.5627, 0.9058], ["H", "2i", 0.2933, 0.4008, 0.7197], ["H", "2i", 0.2926, 0.2407, 0.4687], ["H", "2i", 0.4032, 0.165, 0.1766], ["H", "2i", 0.3851, 0.4435, 0.4148], ["H", "2i", 0.4507, 0.5996, 0.1583], ["H", "2i", 0.4882, 0.6629, 0.0081], ["H", "2i", 0.5035, 0.8213, 0.1102], ["O", "2i", 0.112, 0.8668, 0.2138], ["O", "2i", 0.2167, 0.0222, 0.833], ["O", "2i", 0.4497, 0.8031, 0.6611], ["N", "2i", 0.1286, 0.9846, 0.6527], ["S", "2i", 0.3171, 0.8272, 0.4569]], "relaxed_in": "r²SCAN+rVV10", "starting_structure": "a measured one from the Crystallography Open Database"}, "ground_state": {"method": "r²SCAN+rVV10", "program": "dft", "energy_above_hull_meV_per_atom": 185, "magnetic_order": "none"}, "notes_on_the_results": {"notes": ["By Löwdin's projections, N's p orbital along the axis of Vzz holds 1.58 electrons, and the two across it 1.24 each on average. These counts move charge from anions to cations, so they compare only between sites with like neighbours, and to about 0.03 electron. In our tests such counts followed large changes of a gradient, but not always those of about 10%.", "Where the asymmetry is near 1, Vzz's sign and axis say little.", "The remaining notes are on the crystal's structure and ground state.", "Its volume ends 13% smaller and its cell's b ends 7% shorter than in the measured structure from which it began. The calculation leaves out thermal and zero-point expansion."]}, "run_times": {"this_property": ["r²SCAN+rVV10 single point with electric field gradients (58 atoms, 80 k-points): 50 s on 16 vCPUs (Intel Xeon).", "r²SCAN+rVV10 single point (58 atoms, 80 k-points): 20 s on 16 vCPUs (AMD EPYC).", "Together these used 19 vCPU-minutes."]}}